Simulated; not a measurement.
{"formula": "Fe14CoRu", "space_group": "Cmmm", "property": "magnetic ground state among collinear orders", "method": {"name": "r²SCAN", "program": "dft", "known_error": "On metals of V to Ni other than oxides and halides in our tests, it told rightly whether a magnet has a net moment or is an antiferromagnet in 82 of 96, made strong magnets' net moments 14% too large on average, and gave moments to 13 of 22 that have no magnetic order. Its competing phases and elements may have used any of our builds. Put on one zero, their energies agreed within 0.13 meV per atom in nine of ten, but about one magnetic run in fifty ended in another state."}, "notes": ["The moments are spins alone, and a site's is that within a sphere whose radius is about 0.4 of its atom's shortest bond.", "A label such as Fe1 counts that element's sites, in the structure's order.", "Moments that are too large can reverse the polarisation's sign, as they do in iron.", "r²SCAN puts the magnetic metals Cr, Fe and Co too low in energy beside many of their compounds, so one that has been made can seem unstable, most of all where that element is among its competing phases.", "In our tests r²SCAN made most magnetic metals' net moments too large, a few by over half. A weak moment can be several times too large, and even a large one may not be real."], "caution": "Some of these results are doubtful; see the notes after them.", "values": {"magnetic_order": "ferromagnetic", "kind_of_order_is_decided_in_this_method": true, "net_moment_μB_per_formula_unit": 40.34, "magnetisation_T": 2.47, "site_moments_μB": {"Fe1": 2.86, "Fe2": 2.79, "Fe3": 2.8, "Fe4": 2.95, "Fe5": 2.8, "Fe6": 2.87, "Co": 1.94, "Ru": 0.81}, "spin_polarisation_at_fermi_level_percent": -53, "list_of_orders": [{"order": "parallel spins", "energy_meV_per_magnetic_atom": 0}, {"order": "parallel spins on Fe2, Fe3, Fe4, Fe5, Fe6 and Co with Fe1 opposed", "energy_meV_per_magnetic_atom": 84}, {"order": "parallel spins on Fe1, Fe3, Fe4, Fe5, Fe6 and Co with Fe2 opposed", "energy_meV_per_magnetic_atom": 85}, {"order": "spins opposed in all of the Fe3–Fe5 pairs at 2.47 Å, none of the Fe2–Fe6 pairs at 2.47 Å and all of the Fe1–Fe3 pairs at 2.49 Å", "energy_meV_per_magnetic_atom": 172}]}, "structure": {"cell": {"a": 5.754, "b": 8.145, "c": 8.134}, "sites": [["Fe", "2a", 0, 0, 0], ["Fe", "2b", 0.5, 0, 0], ["Fe", "4e", 0.25, 0.25, 0], ["Fe", "4f", 0.25, 0.25, 0.5], ["Fe", "8n", 0, 0.2489, 0.2464], ["Fe", "8o", 0.2546, 0, 0.2493], ["Co", "2c", 0.5, 0, 0.5], ["Ru", "2d", 0, 0, 0.5]], "relaxed_in": "r²SCAN", "starting_structure": "a calculated one from the Alexandria database"}, "ground_state": {"method": "r²SCAN", "program": "dft", "energy_above_hull_meV_per_atom": 13}, "notes_on_the_results": {"notes": ["By their coarse meshes of k-points, the list's energies can be several meV off.", "The polarisation is averaged over about 0.1 eV, and is negative since it favours the minority spin.", "This is the lowest state found from 48 collinear starts. The list's distances and energies, per Fe or Co atom, are from rougher runs with fewer k-points, on the structure relaxed from parallel spins. With the two compared states relaxed and with the full k-points, the best other state lies 169 meV per Fe or Co atom higher. The list leaves out further states, from +182 up.", "The ground state leaves out spin–orbit coupling, which is strong on Ru, and can change or remove the moments, and with them the order and any gap."]}}